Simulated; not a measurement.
{"formula": "MgCd3O4", "space_group": "Cmmm", "property": "lattice thermal conductivity", "of": {"temperature_K": 300}, "method": {"name": "the phonons' Boltzmann equation with three-phonon, four-phonon and isotope scattering, and wave-like tunnelling between branches, on forces from r²SCAN", "program": "The DFT code, phono3py 4.13 and FourPhonon 1.3, with our own scripts for the force constants", "known_error": "In our test of r²SCAN near 300 K on 7 crystals with such strongly damped phonons, it was typically a factor of 1.4 from the measured value, and mostly too low."}, "notes": ["Mg and Cd are ordered here on sites with like surroundings, over which a real sample may mix them at random. The conductivity is the ordered model's. Scattering by disorder is left out, so the disordered alloy's may be several times lower, above all where it mixes unlike masses.", "The conductivity is a mean over directions, for the perfect lattice as it is at 0 K, whether or not that survives to this temperature.", "The force constants were fitted to the forces in 140 randomly displaced supercells, with Born charges found by perturbation theory with r²SCAN.", "The strongest bonds set the cubic forces' share, which says little of a loosely held atom.", "The carriers' medians are weighted by the heat that each mode carries, and that of the free path needn't be the product of the other two. These medians follow whichever modes still carry the heat, so more scattering can raise them.", "Branches are counted from the lowest at each wavevector.", "The phonons' mesh has 1,190 wavevectors, and a listed mode's share of the heat is that of all its equivalent wavevectors together. The modes nearest Γ also stand for the longer waves that the mesh misses, so their shares, and those of the lowest frequencies, depend on the mesh.", "Tunnelling between branches is in the conductivity, and is left out of the shares of the heat and of the medians.", "The grains' walls are taken to scatter every phonon. The values by axis within one grain have the bulk crystal's tunnelling.", "An element's sites are numbered in the order in which the structure lists them.", "Wavevectors q are in the reciprocal axes of the conventional cell.", "The remaining notes are on the crystal's structure and ground state.", "The gap of an oxide of Zn, Cd, In or tetravalent Sn in r²SCAN is often half the real one."], "caution": "Some of these results are doubtful; see the notes after them.", "structure": {"cell": {"a": 6.524, "b": 9.219, "c": 3.245}, "sites": [["Mg", "2a", 0, 0, 0], ["Cd", "2b", 0.5, 0, 0], ["Cd", "4f", 0.25, 0.25, 0.5], ["O", "4h", 0.2318, 0, 0.5], ["O", "4i", 0, 0.237, 0]], "relaxed_in": "r²SCAN", "starting_structure": "a guess, made by putting other elements into another crystal's structure, and relaxing or resizing it with learned potentials"}, "values": {"conductivity_W_per_m_K": 5.4, "conductivity_by_axis_W_per_m_K": {"a": 5.3, "b": 5.2, "c": 5.6}, "isotopically_pure_conductivity_W_per_m_K": 5.4, "conductivity_in_100_nm_grains_W_per_m_K": 3.2, "conductivity_by_axis_within_one_100_nm_grain_W_per_m_K": {"a": 3.2, "b": 2.9, "c": 3.4}, "frequency_below_which_heat_is_carried_in_100_nm_grains_cm-1": {"50%": 78, "90%": 239}, "percent_of_heat_by_the_lowest_three_branches_in_100_nm_grains": 66, "lattice_thermal_diffusivity_mm2_per_s": 1.8, "isochoric_heat_capacity_MJ_per_m3_K": 2.94, "heat_carriers": {"median_free_path_nm": 62, "median_speed_km_per_s": 2.8, "median_lifetime_ps": 15, "percent_of_heat_capacity_that_carries_half_the_heat": 0.27}, "frequency_below_which_heat_is_carried_cm-1": {"50%": 48, "90%": 152}, "percent_of_heat_by_frequency_cm-1": {"0 to 50": 52, "50 to 100": 27, "100 to 150": 11, "150 to 200": 3, "200 to 250": 2, "250 to 300": 1, "over 300": 4}, "percent_of_heat_by_branch": {"1": 18, "2": 46, "3": 17, "4": 2, "5": 2, "6": 2, "7 to 24": 14}, "modes_that_carry_the_most_heat": [{"branch": 2, "at": "q = (0, 0, 1/17)", "equivalent_wavevectors": 2, "frequency_cm-1": 18, "speed_km_per_s": 3.0, "lifetime_ps": 420, "percent_of_heat": 8.1}, {"branch": 2, "at": "q = (1/7, 0, 0)", "equivalent_wavevectors": 2, "frequency_cm-1": 22, "speed_km_per_s": 3.0, "lifetime_ps": 240, "percent_of_heat": 6.1}, {"branch": 1, "at": "q = (0, 1/5, 0)", "equivalent_wavevectors": 2, "frequency_cm-1": 21, "speed_km_per_s": 2.9, "lifetime_ps": 250, "percent_of_heat": 5.9}, {"branch": 2, "at": "q = (0, 1/5, 0)", "equivalent_wavevectors": 2, "frequency_cm-1": 22, "speed_km_per_s": 2.9, "lifetime_ps": 220, "percent_of_heat": 5.3}, {"branch": 2, "at": "q = (1/7, 0, 1/17)", "equivalent_wavevectors": 4, "frequency_cm-1": 28, "speed_km_per_s": 2.8, "lifetime_ps": 140, "percent_of_heat": 5.2}, {"branch": 3, "at": "q = (1/7, 1/5, 0)", "equivalent_wavevectors": 4, "frequency_cm-1": 58, "speed_km_per_s": 5.4, "lifetime_ps": 17, "percent_of_heat": 2.4}, {"branch": 2, "at": "q = (1/7, 1/5, 1/17)", "equivalent_wavevectors": 8, "frequency_cm-1": 35, "speed_km_per_s": 2.8, "lifetime_ps": 33, "percent_of_heat": 2.2}, {"branch": 3, "at": "q = (1/7, 0, 0)", "equivalent_wavevectors": 2, "frequency_cm-1": 41, "speed_km_per_s": 5.5, "lifetime_ps": 22, "percent_of_heat": 1.9}], "heat_capacity_weighted_anharmonic_linewidth_percent_of_frequency": 5.3, "cubic_forces_at_classical_thermal_displacements_percent_of_harmonic": 19, "four_phonon_percent_of_heat_carrying_phonons_scattering": 10, "tunnelling_percent_of_conductivity": 8}, "ground_state": {"method": "r²SCAN", "program": "dft", "energy_above_hull_meV_per_atom": 61, "magnetic_order": "none"}, "notes_on_the_results": {"notes": ["The conductivity would be 12% higher without four-phonon scattering, and unchanged in the relaxation-time approximation.", "Our own correction for the longest sound waves, which phono3py's mesh samples poorly, gives 17% of the conductivity.", "Tunnelling isn't calculated again for the mean values without four-phonon scattering, with one isotope of each element and in grains, but is held at 0.42 W/(m K).", "By the fitted force constants, the lowest optical mode at Γ is 98 cm⁻¹, moving the atoms mostly along c, with 96% of its kinetic energy on Cd (68% on Cd1 and 27% on Cd2); and the lowest mode of the waves that double the cell, at q = (1/2, 1/2, 0), is 74 cm⁻¹, moving the atoms mostly along c, with 94% of its kinetic energy on Cd (75% on Cd1 and 19% on Cd2).", "At 300 K its phonons are strongly damped. Heat then also shifts their frequencies, which is left out, and can change the value by a third or more.", "A separate calculation of its harmonic spectrum, by frozen waves, found no imaginary mode at its own wavevectors.", "The remaining notes are on the crystal's structure and ground state.", "Learned potentials relaxed some other structures of this formula and put them higher, and DFT didn't calculate them, so one may still be lower."]}, "run_times": {"this_property": ["Drawing of randomly displaced supercells: 2 s on 4 vCPUs (AMD EPYC).", "r²SCAN single point, 124 runs: from 9 s (24 atoms, 18 k-points) to 44 s (40 atoms, 12 k-points) on 4 vCPUs (AMD EPYC), summing to 53 min.", "r²SCAN single point, 20 runs: from 9 s (40 atoms, 15 k-points) to 31 s (40 atoms, 36 k-points) on 16 vCPUs (AMD EPYC), summing to 5.2 min.", "r²SCAN DFPT permittivity and Born charges with their ground state (8 atoms, 384 k-points, further k-points of its own for the field's response): 44 s on 16 vCPUs (AMD EPYC).", "phono3py and FourPhonon, phonon Boltzmann transport with three-phonon scattering and randomly sampled four-phonon processes, after a fit of force constants to given forces (8 atoms, 1,190 three-phonon q-points): 3.1 min on 16 vCPUs (AMD EPYC).", "Together these used 5.9 vCPU-hours."]}}